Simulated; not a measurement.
{"formula": "CaC2O4", "space_group": "Pmna", "property": "phonon spectrum", "method": {"name": "harmonic phonons by finite displacements in r²SCAN", "program": "The DFT code for the forces and phonopy 4.13 for the interpolation, with our own scripts for the force constants and sums", "known_error": "In our tests of r²SCAN on insulators without moments, the highest optical frequency at Γ, without any longitudinal shift, was typically 1.3% from the measured one (91 crystals) and the entropy at 298 K 1.2% (62), with nine in ten within about 6 and 4%, but one soft polar mode was 30% too low."}, "notes": ["The force constants are from frozen waves at 8 distinct wavevectors, on a superlattice that is at least 12 Å across.", "The LO–TO splitting is from Born charges and ε∞ found by perturbation theory with r²SCAN.", "The optical frequencies at Γ are without the shift of the longitudinal modes.", "The sums over the modes are given whether or not the crystal survives to each temperature, and leave out anharmonicity and thermal expansion.", "An instability between the calculated wavevectors could be missed, as could a weak one to a uniform strain.", "The Debye temperature is that of a Debye spectrum with the same mean frequency, and can lie far from the usual one, which rests on the sound waves.", "The dispersion's lines are in the reciprocal axes of the conventional cell, and run from Γ up to the wave that doubles the primitive cell. A point with * is interpolated, which is least sure for the lowest branches, and can make a real mode imaginary. At ζ = 0 the longitudinal modes have their shift for that direction.", "Wavevectors q are in the reciprocal axes of the conventional cell.", "The remaining notes are on the crystal's structure and ground state.", "The gap in r²SCAN is typically 20 to 30% too narrow, by our tests."], "caution": "Some of these results are doubtful; see the notes after them.", "structure": {"cell": {"a": 7.375, "b": 6.198, "c": 9.56}, "sites": [["Ca", "4h", 0, 0.0911, 0.1797], ["C", "4e", 0.3943, 0, 0], ["C", "4h", 0, 0.4335, 0.9307], ["O", "4h", 0, 0.2311, 0.9459], ["O", "4h", 0, 0.4667, 0.182], ["O", "8i", 0.1815, 0.0502, 0.3872]], "relaxed_in": "r²SCAN", "starting_structure": "a calculated one from the Materials Project"}, "values": {"has_imaginary_modes": null, "highest_frequency_cm-1": 1736, "optical_frequencies_at_gamma_cm-1": [56, 61, 77, 81, 82, 82, 93, 96, 103, 131, 131, 142, 152, 153, 155, 166, 174, 178, 185, 198, 199, 203, 210, 215, 215, 253, 255, 256, 259, 267, 271, 273, 276, 276, 305, 307, 310, 388, 395, 412, 427, 488, 490, 491, 495, 509, 510, 511, 521, 602, 604, 604, 614, 783, 783, 788, 789, 856, 856, 862, 862, 901, 903, 904, 907, 1343, 1344, 1347, 1353, 1457, 1458, 1465, 1467, 1626, 1632, 1648, 1649, 1652, 1655, 1660, 1721], "highest_longitudinal_frequency_at_gamma_cm-1": 1736, "frequencies_at_zone_boundary_cm-1": {"q = (0, 1/2, 0)": [11, 57, 60, 74, 78, 84, 93, 95, 95, 100, 109, 116, 128, 136, 154, 159, 161, 174, 177, 180, 185, 191, 191, 197, 202, 209, 211, 218, 255, 258, 259, 259, 267, 271, 278, 280, 283, 304, 307, 311, 393, 393, 409, 416, 488, 494, 494, 495, 510, 513, 518, 523, 602, 605, 607, 614, 783, 786, 789, 795, 856, 857, 862, 862, 902, 902, 903, 907, 1342, 1350, 1353, 1359, 1455, 1457, 1465, 1466, 1625, 1632, 1647, 1649, 1652, 1678, 1716, 1734], "q = (1/2, 0, 0)": [27, 27, 65, 65, 75, 75, 80, 80, 88, 88, 141, 141, 150, 150, 154, 154, 164, 164, 169, 169, 187, 187, 187, 187, 188, 188, 197, 197, 248, 248, 261, 261, 263, 263, 279, 279, 301, 301, 309, 309, 396, 396, 418, 418, 490, 490, 497, 497, 510, 510, 518, 518, 604, 604, 610, 610, 785, 785, 794, 794, 857, 857, 862, 862, 902, 902, 904, 904, 1346, 1346, 1361, 1361, 1457, 1457, 1466, 1466, 1628, 1628, 1645, 1645, 1656, 1656, 1689, 1689], "q = (0, 0, 1/2)": [34, 34, 53, 53, 73, 73, 93, 93, 100, 100, 101, 101, 114, 114, 157, 157, 157, 157, 176, 176, 177, 177, 190, 190, 203, 203, 221, 221, 230, 230, 252, 252, 265, 265, 281, 281, 307, 307, 337, 337, 398, 398, 420, 420, 491, 491, 491, 491, 510, 510, 516, 516, 604, 604, 608, 608, 786, 786, 788, 788, 856, 856, 862, 862, 902, 902, 905, 905, 1348, 1348, 1348, 1348, 1457, 1457, 1466, 1466, 1640, 1640, 1647, 1647, 1658, 1658, 1722, 1722], "q = (1/2, 0, 1/2)": [37, 37, 62, 62, 77, 77, 91, 91, 104, 104, 134, 134, 143, 143, 154, 154, 158, 158, 177, 177, 180, 180, 183, 183, 198, 198, 198, 198, 230, 230, 261, 261, 261, 261, 284, 284, 304, 304, 314, 314, 399, 399, 418, 418, 490, 490, 495, 495, 511, 511, 515, 515, 604, 604, 612, 612, 786, 786, 792, 792, 857, 857, 862, 862, 902, 902, 904, 904, 1346, 1346, 1355, 1355, 1457, 1457, 1466, 1466, 1640, 1640, 1655, 1655, 1670, 1670, 1672, 1672], "q = (1/2, 1/2, 1/2)": [48, 48, 86, 86, 90, 90, 95, 95, 123, 123, 135, 135, 150, 150, 150, 150, 165, 165, 173, 173, 178, 178, 187, 187, 207, 207, 215, 215, 234, 234, 262, 262, 270, 270, 287, 287, 298, 298, 302, 302, 392, 392, 417, 417, 487, 487, 494, 494, 515, 515, 516, 516, 602, 602, 615, 615, 782, 782, 793, 793, 857, 857, 862, 862, 903, 903, 903, 903, 1340, 1340, 1360, 1360, 1455, 1455, 1466, 1466, 1638, 1638, 1644, 1644, 1666, 1666, 1707, 1707], "q = (1/2, 1/2, 0)": [49, 49, 89, 89, 91, 91, 99, 99, 123, 123, 130, 130, 151, 151, 156, 156, 166, 166, 174, 174, 175, 175, 187, 187, 196, 196, 208, 208, 238, 238, 261, 261, 264, 264, 283, 283, 297, 297, 322, 322, 392, 392, 416, 416, 487, 487, 494, 494, 515, 515, 517, 517, 603, 603, 614, 614, 782, 782, 794, 794, 857, 857, 862, 862, 902, 902, 904, 904, 1340, 1340, 1361, 1361, 1455, 1455, 1466, 1466, 1628, 1628, 1644, 1644, 1686, 1686, 1694, 1694], "q = (0, 1/2, 1/2)": [58, 58, 73, 73, 78, 78, 82, 82, 101, 101, 107, 107, 141, 141, 164, 164, 168, 168, 181, 181, 184, 184, 191, 191, 218, 218, 222, 222, 232, 232, 249, 249, 281, 281, 281, 281, 296, 296, 304, 304, 393, 393, 414, 414, 491, 491, 495, 495, 514, 514, 517, 517, 607, 607, 608, 608, 786, 786, 790, 790, 857, 857, 862, 862, 903, 903, 904, 904, 1347, 1347, 1353, 1353, 1456, 1456, 1466, 1466, 1639, 1639, 1643, 1643, 1656, 1656, 1730, 1730]}, "dispersion_cm-1": {"(ζ, 0, 0)": {"ζ = 0": [0, 0, 0, 56, 61, 77, 82, 82, 88, 93, 96, 103, 131, 131, 142, 153, 153, 155, 166, 174, 183, 185, 198, 199, 203, 210, 215, 215, 253, 255, 256, 267, 271, 273, 276, 276, 305, 307, 310, 314, 388, 395, 412, 427, 491, 491, 495, 498, 509, 510, 511, 521, 602, 604, 604, 614, 783, 788, 789, 795, 856, 856, 862, 862, 901, 903, 904, 907, 1344, 1347, 1353, 1366, 1457, 1458, 1465, 1467, 1626, 1632, 1648, 1649, 1652, 1655, 1660, 1721], "ζ = 1/4*": [10, 39, 48, 65, 65, 70, 79, 83, 90, 98, 106, 118, 138, 144, 150, 153, 153, 157, 169, 171, 182, 191, 192, 194, 199, 204, 206, 212, 242, 255, 257, 264, 265, 271, 278, 278, 303, 308, 308, 309, 391, 397, 412, 425, 490, 490, 496, 498, 510, 511, 513, 520, 604, 604, 605, 613, 783, 787, 791, 795, 856, 857, 862, 862, 901, 903, 903, 906, 1345, 1347, 1356, 1365, 1457, 1458, 1466, 1467, 1626, 1630, 1645, 1648, 1655, 1659, 1666, 1711], "ζ = 1/2": [27, 27, 65, 65, 75, 75, 80, 80, 88, 88, 141, 141, 150, 150, 154, 154, 164, 164, 169, 169, 187, 187, 187, 187, 188, 188, 197, 197, 248, 248, 261, 261, 263, 263, 279, 279, 301, 301, 309, 309, 396, 396, 418, 418, 490, 490, 497, 497, 510, 510, 518, 518, 604, 604, 610, 610, 785, 785, 794, 794, 857, 857, 862, 862, 902, 902, 904, 904, 1346, 1346, 1361, 1361, 1457, 1457, 1466, 1466, 1628, 1628, 1645, 1645, 1656, 1656, 1689, 1689]}, "(0, ζ, 0)": {"ζ = 0": [0, 0, 0, 56, 61, 77, 81, 82, 82, 93, 96, 103, 131, 136, 142, 152, 153, 155, 166, 174, 178, 185, 198, 199, 203, 210, 215, 215, 253, 255, 256, 259, 267, 271, 273, 276, 276, 305, 307, 374, 388, 396, 412, 427, 488, 491, 491, 495, 509, 510, 521, 524, 602, 604, 604, 614, 783, 783, 789, 792, 856, 856, 862, 862, 901, 903, 904, 907, 1343, 1344, 1353, 1359, 1457, 1458, 1465, 1467, 1626, 1632, 1648, 1652, 1655, 1660, 1705, 1736], "ζ = 1/4*": [7, 37, 60, 66, 75, 77, 84, 87, 91, 100, 104, 124, 129, 141, 151, 152, 153, 158, 166, 175, 180, 192, 193, 195, 197, 209, 216, 217, 251, 256, 259, 264, 267, 270, 271, 278, 279, 294, 310, 356, 390, 394, 411, 422, 488, 493, 493, 494, 510, 511, 519, 523, 602, 604, 606, 614, 783, 784, 789, 793, 856, 857, 862, 862, 901, 902, 903, 907, 1342, 1347, 1353, 1359, 1456, 1457, 1465, 1467, 1625, 1632, 1648, 1652, 1653, 1667, 1711, 1735], "ζ = 1/2": [11, 57, 60, 74, 78, 84, 93, 95, 95, 100, 109, 116, 128, 136, 154, 159, 161, 174, 177, 180, 185, 191, 191, 197, 202, 209, 211, 218, 255, 258, 259, 259, 267, 271, 278, 280, 283, 304, 307, 311, 393, 393, 409, 416, 488, 494, 494, 495, 510, 513, 518, 523, 602, 605, 607, 614, 783, 786, 789, 795, 856, 857, 862, 862, 902, 902, 903, 907, 1342, 1350, 1353, 1359, 1455, 1457, 1465, 1466, 1625, 1632, 1647, 1649, 1652, 1678, 1716, 1734]}, "(0, 0, ζ)": {"ζ = 0": [0, 0, 0, 56, 61, 77, 81, 82, 82, 93, 96, 103, 131, 131, 142, 152, 153, 155, 167, 174, 178, 185, 198, 199, 203, 210, 215, 215, 253, 255, 256, 259, 267, 271, 273, 276, 300, 305, 310, 347, 395, 402, 412, 427, 488, 491, 491, 495, 510, 511, 511, 521, 602, 604, 604, 614, 783, 788, 788, 789, 856, 856, 862, 862, 901, 903, 904, 907, 1343, 1347, 1348, 1353, 1457, 1458, 1465, 1467, 1626, 1645, 1649, 1652, 1655, 1660, 1721, 1723], "ζ = 1/4*": [17, 31, 48, 62, 66, 71, 78, 85, 88, 98, 102, 103, 117, 121, 153, 154, 156, 162, 167, 174, 177, 184, 197, 200, 202, 203, 211, 218, 242, 245, 253, 257, 260, 272, 277, 277, 303, 309, 321, 345, 396, 401, 415, 425, 489, 491, 491, 494, 510, 511, 512, 519, 604, 604, 604, 613, 784, 788, 788, 788, 856, 856, 862, 862, 901, 903, 904, 906, 1344, 1347, 1348, 1352, 1457, 1458, 1466, 1467, 1630, 1646, 1648, 1649, 1656, 1660, 1722, 1723], "ζ = 1/2": [34, 34, 53, 53, 73, 73, 93, 93, 100, 100, 101, 101, 114, 114, 157, 157, 157, 157, 176, 176, 177, 177, 190, 190, 203, 203, 221, 221, 230, 230, 252, 252, 265, 265, 281, 281, 307, 307, 337, 337, 398, 398, 420, 420, 491, 491, 491, 491, 510, 510, 516, 516, 604, 604, 608, 608, 786, 786, 788, 788, 856, 856, 862, 862, 902, 902, 905, 905, 1348, 1348, 1348, 1348, 1457, 1457, 1466, 1466, 1640, 1640, 1647, 1647, 1658, 1658, 1722, 1722]}}, "density_of_states": {"bin_width_cm-1": 100, "percent_of_modes": [11, 19, 14, 6, 7, 5, 5, 5, 5, 5, 0, 0, 0, 5, 5, 0, 8, 2]}, "mean_frequency_cm-1": 595, "mean_frequency_by_element_cm-1": {"Ca": 230, "C": 966, "O": 501}, "debye_temperature_of_the_mean_frequency_K": 1142, "widest_gap_cm-1": 433, "branch_groups": [{"branches": 40, "range_cm-1": [0, 374], "kinetic_energy_percent": {"O": 60, "Ca": 29, "C": 11}}, {"branches": 2, "range_cm-1": [388, 402], "kinetic_energy_percent": {"O": 89}}, {"branches": 2, "range_cm-1": [409, 427], "kinetic_energy_percent": {"O": 94}}, {"branches": 4, "range_cm-1": [486, 498], "kinetic_energy_percent": {"O": 59, "C": 40}}, {"branches": 4, "range_cm-1": [509, 524], "kinetic_energy_percent": {"O": 62, "C": 38}}, {"branches": 4, "range_cm-1": [602, 615], "kinetic_energy_percent": {"O": 82, "C": 17}}, {"branches": 4, "range_cm-1": [782, 795], "kinetic_energy_percent": {"O": 73, "C": 27}}, {"branches": 4, "range_cm-1": [856, 862], "kinetic_energy_percent": {"C": 89, "O": 11}}, {"branches": 4, "range_cm-1": [901, 907], "kinetic_energy_percent": {"O": 70, "C": 29}}, {"branches": 4, "range_cm-1": [1340, 1366], "kinetic_energy_percent": {"O": 56, "C": 44}}, {"branches": 2, "range_cm-1": [1455, 1458], "kinetic_energy_percent": {"C": 61, "O": 39}}, {"branches": 2, "range_cm-1": [1465, 1467], "kinetic_energy_percent": {"C": 62, "O": 38}}, {"branches": 8, "range_cm-1": [1625, 1736], "kinetic_energy_percent": {"C": 72, "O": 28}}], "zero_point_energy_meV_per_atom": 110.7, "vibrational_free_energy_meV_per_atom": {"50 K": 110, "100 K": 109, "200 K": 100, "298 K": 85, "600 K": 10, "1000 K": -138}, "vibrational_entropy_J_per_K_mol_atoms": {"50 K": 1.6, "100 K": 5.1, "200 K": 11.9, "298 K": 17.4, "600 K": 29.8, "1000 K": 40.8}, "isochoric_heat_capacity_J_per_K_mol_atoms": {"50 K": 3.1, "100 K": 7.3, "200 K": 12.3, "298 K": 15.2, "600 K": 20.1, "1000 K": 22.7}, "isochoric_specific_heat_at_298_K_J_per_g_K": 0.832, "mean_on_site_force_constant_N_per_m": {"Ca": 145, "C": 879, "O": 428}, "rms_displacement_along_one_axis_at_298_K_Å": null, "rms_displacement_along_one_axis_at_0_K_Å": null, "rms_displacement_by_axis_at_298_K_Å": null}, "ground_state": {"method": "r²SCAN", "program": "dft", "energy_above_hull_meV_per_atom": 70, "magnetic_order": "none"}, "notes_on_the_results": {"notes": ["The mode of 11 cm⁻¹ at q = (0, 1/2, 0) is within the calculation's noise of zero, and so might be imaginary.", "The zone's boundary is listed only where a wave doubles the cell. The softest mode there has 46% of its kinetic energy on O, 41% on Ca and 12% on C, and moves the atoms mostly along a.", "A mode at Γ or on the zone's boundary is too soft, beside the calculation's noise, to be sure of its frequency or that it's real, so the displacements are unsettled and may be far off, and the sums at 50 to 200 K are less sure than the rest.", "The remaining notes are on the crystal's structure and ground state.", "The crystal's relaxation began in space group P2/m with 28 atoms in the primitive cell, and ended within 0.03 Å of the higher symmetry of space group Pmna.", "Learned potentials relaxed some other structures of this formula and put them higher, and DFT didn't calculate them, so one may still be lower."]}, "run_times": {"this_property": ["r²SCAN single point (28 atoms, 32 k-points): 17 s on 4 vCPUs (AMD EPYC).", "r²SCAN single point, 111 runs: from 8 s (28 atoms, 32 k-points) to 37 s (56 atoms, 16 k-points) on 16 vCPUs, summing to 32 min.", "r²SCAN DFPT permittivity and Born charges with their ground state (28 atoms, 24 k-points): 1.9 min on 16 vCPUs (AMD EPYC).", "phonopy, phonon spectrum and thermal properties from given force constants (28 atoms): 11 s on 4 vCPUs (Intel Xeon).", "phonopy, phonon density of states from given force constants (28 atoms): 2 s on 4 vCPUs (Intel Xeon).", "phonopy, phonon dispersion from given force constants (28 atoms): 2 s on 4 vCPUs (Intel Xeon).", "Together these used 9.1 vCPU-hours."]}}